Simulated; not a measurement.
{"series": "Ions by the loss of X from SFX, in the gas", "what_changes": "the ligand X", "about": "These values are gathered from the members' own records, and the series may have further members that aren't given here. A pair of members is compared in the methods that have both. The methods disagree on it if two put it in opposite orders, each by more than any stated margin, and it's otherwise too close to tell if one is within that margin. Signs are counted likewise. A percentage is null where the mean size is within the margin. Agreement between methods doesn't show that they're right.", "quantities": [{"quantity": "the threshold at 0 K of dissociative attachment, with the electron on what is lost, in eV", "methods_and_checks": ["A threshold is the least energy that an electron has to bring for the parts at rest, with no barrier or resonance calculated, and a negative one means that the step gives out energy. Single points in PySCF, in a triple-zeta basis with diffuse functions (quadruple zeta for CCSD(T)), on ωB97X-D3(BJ) structures, with a shared spin–orbit shift and, unless the value is vertical, zero-point energy. A member may never have been made. Each ion has the lowest form that any start reached. Other isomers weren't searched for, and may lie lower. Thresholds of attachment aren't checked against measurements."], "members": [{"member": "e⁻ + SF2 → SF + F⁻ (X = F)", "ωB97M-V": 0.55, "PBE0-D3(BJ)": 0.52, "r²SCAN-D4": 0.52, "B2GP-PLYP-D3(BJ)": 0.35, "CCSD(T)": 0.45}, {"member": "e⁻ + SFCl → SF + Cl⁻ (X = Cl)", "ωB97M-V": -0.73, "PBE0-D3(BJ)": -0.68, "r²SCAN-D4": -0.71, "B2GP-PLYP-D3(BJ)": -0.84, "CCSD(T)": -0.79}, {"member": "e⁻ + SFBr → SF + Br⁻ (X = Br)", "ωB97M-V": -0.97, "PBE0-D3(BJ)": -0.91, "r²SCAN-D4": -0.94, "B2GP-PLYP-D3(BJ)": -1.04, "CCSD(T)": -1.03}], "agreement": {"margin": 0.05, "all methods": {"on_each_member's_sign": {"agree": 3, "disagree": 0}, "on_each_pair's_order": {"agree": 3, "disagree": 0}}, "PBE0-D3(BJ) against ωB97M-V": {"on_each_member's_sign": {"agree": 3, "disagree": 0}, "on_each_pair's_order": {"agree": 3, "disagree": 0}, "mean_difference": 0.0267, "mean_absolute_difference_as_percent_of_the_mean_size": 6.2, "mean_absolute_difference_in_changes_between_members_as_percent_of_their_mean_size": 5.9}, "r²SCAN-D4 against ωB97M-V": {"on_each_member's_sign": {"agree": 3, "disagree": 0}, "on_each_pair's_order": {"agree": 3, "disagree": 0}, "mean_difference": 0.00667, "mean_absolute_difference_as_percent_of_the_mean_size": 3.6, "mean_absolute_difference_in_changes_between_members_as_percent_of_their_mean_size": 3.9}, "B2GP-PLYP-D3(BJ) against ωB97M-V": {"on_each_member's_sign": {"agree": 3, "disagree": 0}, "on_each_pair's_order": {"agree": 3, "disagree": 0}, "mean_difference": -0.127, "mean_absolute_difference_as_percent_of_the_mean_size": 16.9, "mean_absolute_difference_in_changes_between_members_as_percent_of_their_mean_size": 8.6}, "CCSD(T) against ωB97M-V": {"on_each_member's_sign": {"agree": 3, "disagree": 0}, "on_each_pair's_order": {"agree": 3, "disagree": 0}, "mean_difference": -0.0733, "mean_absolute_difference_as_percent_of_the_mean_size": 9.8, "mean_absolute_difference_in_changes_between_members_as_percent_of_their_mean_size": 2.6}}}, {"quantity": "the threshold at 0 K of dissociative ionisation, in eV", "methods_and_checks": ["A threshold is the least energy that an electron has to bring for the parts at rest, with no barrier or resonance calculated, and a negative one means that the step gives out energy. Single points in PySCF, in a triple-zeta basis with diffuse functions (quadruple zeta for CCSD(T)), on ωB97X-D3(BJ) structures, with a shared spin–orbit shift and, unless the value is vertical, zero-point energy. A member may never have been made. Each ion has the lowest form that any start reached. Other isomers weren't searched for, and may lie lower. The check that follows covers only the members that are marked as within it. On 16 measured thresholds of dissociative ionisation (of halomethanes, three hydrides and three carbonyls), ωB97M-V is off by a mean of 0.25 eV (2.1%), which passes the limit of 3% that was set beforehand, as do its trends."], "members": [{"member": "e⁻ + SF2 → SF⁺ + F + 2 e⁻ (X = F)", "ωB97M-V": 14.03, "PBE0-D3(BJ)": 13.83, "r²SCAN-D4": 13.83, "B2GP-PLYP-D3(BJ)": 13.76, "CCSD(T)": 13.91}, {"member": "e⁻ + SFCl → SF⁺ + Cl + 2 e⁻ (X = Cl)", "ωB97M-V": 13.0, "PBE0-D3(BJ)": 12.93, "r²SCAN-D4": 12.88, "B2GP-PLYP-D3(BJ)": 12.73, "CCSD(T)": 12.85}, {"member": "e⁻ + SFBr → SF⁺ + Br + 2 e⁻ (X = Br)", "ωB97M-V": 12.4, "PBE0-D3(BJ)": 12.45, "r²SCAN-D4": 12.41, "B2GP-PLYP-D3(BJ)": 12.25, "CCSD(T)": 12.35}], "agreement": {"margin": 0.05, "all methods": {"on_each_member's_sign": {"agree": 3, "disagree": 0}, "on_each_pair's_order": {"agree": 3, "disagree": 0}}, "PBE0-D3(BJ) against ωB97M-V": {"on_each_member's_sign": {"agree": 3, "disagree": 0}, "on_each_pair's_order": {"agree": 3, "disagree": 0}, "mean_difference": -0.0733, "mean_absolute_difference_as_percent_of_the_mean_size": 0.8, "mean_absolute_difference_in_changes_between_members_as_percent_of_their_mean_size": 15.3}, "r²SCAN-D4 against ωB97M-V": {"on_each_member's_sign": {"agree": 3, "disagree": 0}, "on_each_pair's_order": {"agree": 3, "disagree": 0}, "mean_difference": -0.103, "mean_absolute_difference_as_percent_of_the_mean_size": 0.8, "mean_absolute_difference_in_changes_between_members_as_percent_of_their_mean_size": 12.9}, "B2GP-PLYP-D3(BJ) against ωB97M-V": {"on_each_member's_sign": {"agree": 3, "disagree": 0}, "on_each_pair's_order": {"agree": 3, "disagree": 0}, "mean_difference": -0.23, "mean_absolute_difference_as_percent_of_the_mean_size": 1.7, "mean_absolute_difference_in_changes_between_members_as_percent_of_their_mean_size": 7.4}, "CCSD(T) against ωB97M-V": {"on_each_member's_sign": {"agree": 3, "disagree": 0}, "on_each_pair's_order": {"agree": 3, "disagree": 0}, "mean_difference": -0.107, "mean_absolute_difference_as_percent_of_the_mean_size": 0.8, "mean_absolute_difference_in_changes_between_members_as_percent_of_their_mean_size": 6.1}}}, {"quantity": "the threshold at 0 K of dissociative attachment, with the electron on what remains, in eV", "methods_and_checks": ["A threshold is the least energy that an electron has to bring for the parts at rest, with no barrier or resonance calculated, and a negative one means that the step gives out energy. Single points in PySCF, in a triple-zeta basis with diffuse functions (quadruple zeta for CCSD(T)), on ωB97X-D3(BJ) structures, with a shared spin–orbit shift and, unless the value is vertical, zero-point energy. A member may never have been made. Each ion has the lowest form that any start reached. Other isomers weren't searched for, and may lie lower. Thresholds of attachment aren't checked against measurements."], "members": [{"member": "e⁻ + SF2 → SF⁻ + F (X = F)", "ωB97M-V": 1.65, "PBE0-D3(BJ)": 1.61, "r²SCAN-D4": 1.68, "B2GP-PLYP-D3(BJ)": 1.54, "CCSD(T)": 1.56}, {"member": "e⁻ + SFCl → SF⁻ + Cl (X = Cl)", "ωB97M-V": 0.61, "PBE0-D3(BJ)": 0.71, "r²SCAN-D4": 0.73, "B2GP-PLYP-D3(BJ)": 0.51, "CCSD(T)": 0.5}, {"member": "e⁻ + SFBr → SF⁻ + Br (X = Br)", "ωB97M-V": 0.02, "PBE0-D3(BJ)": 0.22, "r²SCAN-D4": 0.26, "B2GP-PLYP-D3(BJ)": 0.03, "CCSD(T)": 0.0}], "agreement": {"margin": 0.05, "all methods": {"on_each_member's_sign": {"agree": 2, "disagree": 0, "too_close_to_tell": 1}, "on_each_pair's_order": {"agree": 3, "disagree": 0}}, "PBE0-D3(BJ) against ωB97M-V": {"on_each_member's_sign": {"agree": 2, "disagree": 0, "too_close_to_tell": 1}, "on_each_pair's_order": {"agree": 3, "disagree": 0}, "mean_difference": 0.0867, "mean_absolute_difference_as_percent_of_the_mean_size": 14.9, "mean_absolute_difference_in_changes_between_members_as_percent_of_their_mean_size": 14.7}, "r²SCAN-D4 against ωB97M-V": {"on_each_member's_sign": {"agree": 2, "disagree": 0, "too_close_to_tell": 1}, "on_each_pair's_order": {"agree": 3, "disagree": 0}, "mean_difference": 0.13, "mean_absolute_difference_as_percent_of_the_mean_size": 17.1, "mean_absolute_difference_in_changes_between_members_as_percent_of_their_mean_size": 12.9}, "B2GP-PLYP-D3(BJ) against ωB97M-V": {"on_each_member's_sign": {"agree": 2, "disagree": 0, "too_close_to_tell": 1}, "on_each_pair's_order": {"agree": 3, "disagree": 0}, "mean_difference": -0.0667, "mean_absolute_difference_as_percent_of_the_mean_size": 9.6, "mean_absolute_difference_in_changes_between_members_as_percent_of_their_mean_size": 7.4}, "CCSD(T) against ωB97M-V": {"on_each_member's_sign": {"agree": 2, "disagree": 0, "too_close_to_tell": 1}, "on_each_pair's_order": {"agree": 3, "disagree": 0}, "mean_difference": -0.0733, "mean_absolute_difference_as_percent_of_the_mean_size": 9.6, "mean_absolute_difference_in_changes_between_members_as_percent_of_their_mean_size": 5.5}}}]}